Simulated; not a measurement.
{"formula": "TiPd", "space_group": "Cmmm", "property": "relaxed structure and ground state", "method": {"name": "r²SCAN", "program": "ABINIT 10.8.3", "in_general": "The crystal is relaxed with density functional theory in ABINIT, a plane-wave PAW code, using r²SCAN, a meta-GGA functional, with spin. DFT starts from a learned potential's guess (PET-MAD or PET-OMat) where that lies near the starting structure, and from the starting structure too where the guess goes far. A few collinear magnetic orders are tried wherever a moment survives, and the relaxation keeps the starting symmetry unless such an order lowers it. All this is at 0 K, for perfectly ordered crystals, without zero-point energy, spin–orbit coupling, a Hubbard U or long-range dispersion forces. ABINIT's PAW files are the JTH set, which was made with PBE."}, "caution": "Some of these results are doubtful; see the notes after them.", "values": {"volume_Å3_per_atom": 15.67, "density_g_per_cm3": 8.18, "formation_energy_eV_per_atom": -0.551, "band_gap_eV": 0.0, "magnetic_order": "antiferromagnetic", "net_spin_moment_μB_per_formula_unit": 0.0, "largest_atomic_spin_moment_μB": 0.69}, "structure": {"cell": {"a": 6.241, "b": 6.924, "c": 2.901}, "sites": [["Ti", "4g", 0.2134, 0, 0], ["Pd", "4j", 0, 0.2892, 0.5]], "relaxed_in": "r²SCAN", "starting_structure": "a calculated one from the Materials Project", "before_relaxation": {"space_group": "Pmma", "cell": {"a": 4.57, "b": 2.775, "c": 4.876}, "sites": [["Ti", "2e", 0.25, 0, 0.2025], ["Pd", "2f", 0.25, 0.5, 0.6866]]}}, "notes_on_the_results": {"notes": ["Relaxed TiPd: space group Cmmm, 4 atoms in the primitive cell, 15.67 Å³ per atom, 8.18 g/cm³", "The crystal began in space group Pmma with 4 atoms in the primitive cell, and lost some of that symmetry.", "Neighbours: Ti has 6 Ti (3 at 2.66 to 2.90 and 3 at 3.49 to 3.58 Å) and 8 Pd (4 at 2.73 and 4 at 2.81 Å). Pd has 8 Ti (4 at 2.73 and 4 at 2.81 Å) and 5 Pd (2 at 2.90, 1 at 2.92 and 2 at 3.17 Å).", "Formation energy: −0.551 eV per atom, from ω-Ti (space group P6/mmm, lower in r²SCAN than its usual form) and fcc Pd (space group Fm-3m, ferromagnetic in r²SCAN, unlike the real metal; the moments lower it by about 10 meV per atom).", "Magnetism: antiferromagnetic, with no net moment. Spins are parallel out to 2.90 Å, and opposed in all of the Ti–Ti pairs at 3.49 Å and in none at 3.58 Å. The spins form alternating (010) layers, 3.5 Å apart. The moments within atomic spheres, whose radii are about 0.4 of each atom's shortest bond and so grow with it, are Ti ±0.69 μB.", "This is the lowest state found from 22 collinear starts. On one structure from earlier in the search, far from the final one, rougher runs with fewer k-points give the states these energies in meV per Ti, by the share of Ti–Ti pairs that are opposed: none at 3.07 Å and all at 3.54 Å, −2.3; parallel, 0; this order (half at 3.07 Å and half at 3.54 Å), 0.0; all at 3.07 Å and none at 3.54 Å (0.4 μB on Ti), +16.9. With each relaxed and with the full k-points, this state lies 11.0 meV per Ti below parallel spins. The order that is lowest in the list ends 24 meV per Ti above this one. It seems to lack the change of structure that this one has. So that difference may be no coupling of the spins, and the pattern of the opposed spins is in doubt. The list leaves out further states, from +23 up.", "This order ends lower than in the list, after a relaxation that strains the crystal by up to 5.5% and shifts atoms by up to 0.18 Å.", "Parallel spins gain 13.0 meV per Ti by a distortion that changes the crystal's symmetry, to which an opposed order led, and the comparison allows for that.", "Band gap (r²SCAN): none, so it is a metal. The density of states at the Fermi level, averaged over about 0.1 eV, is 0.58 per eV per atom."], "on_the_method": {"caveats": ["The order that is lowest in the list ends 24 meV per Ti above this one. It seems to lack the change of structure that this one has. So that difference may be no coupling of the spins, and the pattern of the opposed spins is in doubt."]}}, "run_times": {"this_calculation": ["ABINIT, r²SCAN single point, 35 runs: from 97 s (4 atoms, 400 k-points, light settings) to 37 min (8 atoms, 192 k-points, spin-polarised, light settings) on 16 vCPUs, summing to 6.9 h.", "The learned potential PET-OMat, finite-difference Hessian to precondition DFT's relaxation, 16 runs: from 7 s to 17 s (both of those: 4 atoms) on 4 vCPUs, summing to 3.1 min.", "ABINIT, r²SCAN relaxation, 16 runs: from 5.6 min (4 atoms, 320 k-points, 4 steps) to 98 min (8 atoms, 180 k-points, spin-polarised, 9 steps) on 16 vCPUs (AMD EPYC), summing to 10 h.", "ABINIT, r²SCAN single point with band energies (8 atoms, 400 k-points, bands at 268 k-points, spin-polarised): 41 min on 16 vCPUs (AMD EPYC).", "Together these used 286 vCPU-hours."]}}